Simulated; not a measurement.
{"formula": "Sr2NiRh", "space_group": "R3m", "property": "phonon-limited electrical resistivity", "method": {"name": "An attempt at harmonic phonons and their coupling to each spin's electrons by linear response in PBEsol, without spin–orbit coupling", "program": "dft", "known_error": "It leaves out magnons and disorder of the spins, and in our tests it gave 0.24 to 0.79 times the measured resistivities of seven magnets that are ordered at 300 K, and Fe's current a polarisation of 21%, against 77% measured in a film (arXiv:2412.20531)."}, "notes": ["It's in PBEsol since we don't run r²SCAN's linear response on magnets."], "caution": "The crystal's structure or ground state is in some doubt; see the notes after the results.", "values": {"resistivity_300K_microohm_cm": null}, "structure": {"cell": {"a": 4.166, "c": 24.036}, "sites": [["Sr", "3a", 0, 0, 0], ["Sr", "3a", 0, 0, 0.1645], ["Ni", "3a", 0, 0, 0.4154], ["Rh", "3a", 0, 0, 0.7491]], "relaxed_in": "r²SCAN+rVV10", "starting_structure": "a calculated one from the Alexandria database"}, "ground_state": {"method": "r²SCAN+rVV10", "program": "dft", "energy_above_hull_meV_per_atom": 0, "magnetic_order": "antiferromagnetic", "kind_of_order_is_decided_in_this_method": false}, "notes_on_the_results": {"notes": ["No value is given. PBEsol loses its moments, so the response would be of another state than the ground state's. Either state may be the real one.", "The remaining notes are on the crystal's structure and ground state.", "The magnetic order is undecided, since the lowest states are too close to rank with confidence. DFT often gives a metal weak moments that the real one lacks, so this one's may not be real."]}, "run_times": {"this_property": ["PBEsol single point (8 atoms, 49 k-points, spin-polarised): 9 s on 4 vCPUs (Intel Xeon).", "PBEsol relaxation, 3 runs (8 atoms): from 6 s (196 k-points, spin-polarised, 6 steps) to 19 s (432 k-points, spin-polarised, 2 steps) on 16 vCPUs, summing to 33 s.", "Together these used 9.4 vCPU-minutes."]}}